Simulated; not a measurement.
{"formula": "Na2MnSe3", "space_group": "C2/m", "property": "orbital make-up of the electronic states", "method": {"name": "r²SCAN, with Löwdin's projections of the states", "program": "our DFT code", "known_error": "In our tests on 61 crystals, our DFT code and VASP agreed within 0.05 eV on a centre and 1 point on a share nine times in ten, but another choice of orbitals often changes a share by 10 to 60% of itself, and typically moves a centre by 0.1 eV, or by 0.3 for an early metal's d and 0.7 for a metal's p."}, "notes": ["Our DFT code projects the states on free atoms' orbitals, made orthogonal by Löwdin's method, and our own script averages over energy, so counts and shares are approximate.", "A shell's centre is the mean energy of the middle 80% of its filled states, over all its element's atoms, and its marks are the means around their 10% and 90% points. Its count includes its share of the bonds, so a formally empty shell has one too.", "Energies are from the valence-band top, and states are counted down to −12 eV, or −17 for Se 4p. A shell may have gaps between its marks, so its centre is a mean and needn't be a level. Weight in a distant band can pull a mark far out, and the centre too.", "The shares of the highest filled and the lowest empty state are means over any states that are degenerate with them. Those within 0.3 eV can differ, since a flatter band nearby can outweigh that state.", "The rest of the states lies in shells that aren't named, such as most elements' outer s, or in no orbital, as between the atoms. Most metals' empty p shells aren't projected on, so their neighbours' counts and shares take in part of that weight.", "These states are calculated without spin–orbit coupling, which would split Se 4p.", "The remaining notes are on the crystal's structure and ground state.", "r²SCAN can choose the wrong magnetic order, or give one to a crystal that really has none."], "caution": "The crystal's structure or ground state is in some doubt; see the notes after the results.", "structure": {"cell": {"a": 6.692, "b": 11.614, "c": 7.17, "beta": 108.77}, "sites": [["Na", "2a", 0, 0, 0], ["Na", "2d", 0, 0.5, 0.5], ["Na", "4g", 0, 0.3466, 0], ["Mn", "4h", 0, 0.1677, 0.5], ["Se", "4i", 0.1944, 0, 0.7067], ["Se", "8j", 0.24, 0.1896, 0.2938]], "relaxed_in": "r²SCAN", "starting_structure": "a calculated one from the Alexandria database"}, "values": {"filled_shells": {"Mn 3d": {"electrons_per_atom": 5.3, "centre_eV": -3.11, "lower_mark_eV": -4.2, "upper_mark_eV": -1.6}, "Se 4p": {"electrons_per_atom": 4.8, "centre_eV": -2.2, "lower_mark_eV": -4.2, "upper_mark_eV": -0.6}}, "shares_within_0.3_eV_of_the_valence_band_top_percent": {"Se 4p": 93, "Mn 3d": 4, "the rest": 3}, "shares_within_0.3_eV_of_the_conduction_band_bottom_percent": {"Se 4p": 62, "Mn 3d": 30, "the rest": 8}, "shares_of_the_highest_filled_state_percent": {"Se 4p": 94, "Mn 3d": 4, "the rest": 2}, "shares_of_the_lowest_empty_state_percent": {"Se 4p": 59, "Mn 3d": 30, "the rest": 11}}, "ground_state": {"method": "r²SCAN", "program": "our DFT code", "energy_above_hull_meV_per_atom": 13, "magnetic_order": "antiferromagnetic"}, "notes_on_the_results": {"notes": ["The remaining notes are on the crystal's structure and ground state.", "Without a U, the gap in r²SCAN of a compound with moments on an open d shell can be several times too narrow."]}, "run_times": {"this_property": ["Our DFT code, r²SCAN single point with density of states (12 atoms, 180 k-points, 800-point k-mesh for the density of states, spin-polarised): 3.9 min on 16 vCPUs (Intel Xeon)."]}}